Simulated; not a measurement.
{"formula": "InGaTiF6", "space_group": "C2", "property": "Bader charges", "method": {"name": "r²SCAN+U (U = 1.4 eV on Ti), with Bader's analysis of the density", "program": "our DFT code", "known_error": "In our tests on over 100 crystals, our DFT code's and VASP's mean charges of an element differed by 0.01 e in the median, and by about 0.3 e at most, in perchlorates, where our DFT code's match a calculation with all the electrons."}, "notes": ["A Bader charge is not an oxidation state: in a salt it's usually smaller, and in an alloy it also counts how the atoms share the space.", "Our own script averages the atoms' charges, and gives any maximum of the density on a bond between two like atoms of a non-metal or metalloid to those atoms.", "The remaining notes are on the crystal's structure and ground state.", "In our tests on five chlorides and bromides, the gap in r²SCAN with a U was up to 1.5 eV too narrow. We have tested no fluoride, whose gap may be several eV too narrow."], "caution": "The crystal's structure or ground state is in some doubt; see the notes after the results.", "structure": {"cell": {"a": 4.931, "b": 14.258, "c": 4.927, "beta": 97.97}, "sites": [["In", "2a", 0, 0, 0], ["Ga", "2b", 0, 0.6685, 0.5], ["Ti", "2a", 0, 0.286, 0], ["F", "4c", 0.1837, 0.3815, 0.8355], ["F", "4c", 0.18, 0.1943, 0.8232], ["F", "4c", 0.2106, 0.782, 0.7038]], "relaxed_in": "r²SCAN+U (U = 1.4 eV on Ti)", "starting_structure": "a calculated one from the Alexandria database"}, "values": {"mean_charges_e": {"In": 0.91, "Ga": 0.89, "Ti": 2.58, "F": -0.73}, "mean_basin_volumes_Å3": {"In": 37.5, "Ga": 27.5, "Ti": 6.5, "F": 15.7}}, "ground_state": {"method": "r²SCAN+U", "program": "our DFT code", "energy_above_hull_meV_per_atom": 150, "magnetic_order": "none"}, "notes_on_the_results": {"notes": ["The basins leave out 3% of the cell, where the density is under 0.001 electrons per bohr³.", "The remaining notes are on the crystal's structure and ground state.", "The crystal's relaxation moved far from the starting structure."]}, "run_times": {"this_property": ["Our DFT code, r²SCAN+U single point with Bader charges (9 atoms, 240 k-points): 36 s on 4 vCPUs (AMD EPYC)."]}}